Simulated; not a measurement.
{"subject": "A step of wet etching: the Si–N bond of SiF₃–NHSi(OH)₃, attacked in water by F⁻, with 3 further water molecules", "context": "The cluster is a free molecule that stands for one site of silicon nitride, with no lattice to hold it. The etchant is met in ammonium fluoride and buffered HF. Clusters and etchants are crossed systematically, so this needn't be a workable etch, and one step's rate isn't a film's etch rate.", "cluster_smiles": "O[Si](O)(O)[NH:2][Si:1](F)(F)F", "etchant_smiles": "[F-:3]", "numbered_atoms": "1 is the centre, 2 leaves it, and 3 or an atom like it attacks. Protons on N, O, S and halogens are free to move, so the names are of the starting forms.", "total_charge": -1, "method": {"search": "A learned potential (OrbMol-v2), with a correction for the solvent that we fitted to DFT, searched at random for the complexes, intermediates and saddles, with protons passing directly or by way of the other molecules. It kept only paths on which the named etchant breaks the named bond, though a water may bind the centre too, and which leave the cluster's other bonds whole. So an attack by another of the molecules, on another bond or on a capping group may be faster. Most of that search ran on a quicker network that we taught to copy the potential, which then refined the lowest. All structures are closed shells, so no path by way of radicals, or of the solid's own electrons and holes, was searched.", "structures_and_vibrations": "B3LYP-D4 in PySCF, in a C-PCM continuum of water with SMD's radii (but at least 2 Å for metals), then converged the lowest candidates, followed each saddle downhill to both its ends by relaxations in short steps, and gave the vibrations, by differences of its forces. Its basis is def2-SVP on H to F, and def2-TZVP on heavier atoms without the main groups' f functions, with diffuse functions on N, chalcogens and halogens. Every structure, vibration and energy here is from DFT or beyond. ", "energies": "Final energies are single points by PySCF, in the def2-TZVPD basis with density fitting, in SMD's continuum of water at 25 °C, with SMD18's radii for Br and I and at least 2 Å for each metal. Elements past Kr have def2's scalar-relativistic core potentials, and there is no other relativity, no spin–orbit coupling and no counterpoise correction. The second continuum is C-PCM, with 1.2 times the van der Waals radii (1.32 Å for H, and at least 2.4 Å for metals) and no surface tensions. The values in a vacuum are on the same structures. There most ions with two or more negative charges don't bind their last electrons, which only the basis holds in. CCSD(T) is a composite estimate of its basis limit in a vacuum, with ωB97M-V's solvation energy added: Hartree–Fock in quadruple zeta, MP2's correlation extrapolated from triple and quadruple zeta (both by PySCF), and Psi4's DLPNO-CCSD(T) less its local MP2 in triple zeta, with its normal cut-offs, but for a tight one on pairs and looser ones on triples. The bases are jun-cc-pV(n+d)Z for H, B to F and Al to Cl, cc-pwCVnZ for the d block, and aug-cc-pwCVnZ less its highest diffuse shell for the heavier p block, with core potentials from Cu on. The d block's outer cores and the heavier p block's d shells are correlated, and other cores are frozen. On 14 small reactions of ours, the local approximation was 0.014 eV (0.6% of their mean size) from canonical CCSD(T) on average, and at most 0.04 eV (3%), and bound every complex a little too weakly.", "charges_and_bond_orders": "Charges, Wiberg's bond orders (both in intrinsic atomic orbitals) and frontier levels are ωB97M-V's in SMD. Atoms are numbered by their lines in that point's own structure, and angles are in degrees.", "free_energies": "A free energy adds to each method's energy the zero-point and thermal terms of a rigid rotor and harmonic oscillator, with Grimme's free-rotor entropy for soft modes, at 1 mol/L. Each state is the lowest arrangement that was found for it, with no symmetry number or entropy of conformers, so values are for one bond. Changes of conformer and of hydrogen bonds, the moves of protons away from an intermediate's centre or within the reactants' and products' complexes, and a metal's uptake of water are all taken to be fast.", "barriers_and_rates": "The barrier is the largest rise in free energy along the path, from the separate reactants, their complex, or any intermediate that is reached before that rise's top. B3LYP-D4, with estimated thermal terms, judges which minima off the path are so reached. But where such a minimum seemed deep enough to raise the barrier, and its way in lay within about 30 kJ/mol of that top, ωB97M-V at 25 °C settles it for all methods. Every method's barrier is along the path that is lowest by ωB97M-V, which needn't be its own lowest. Rates are Eyring's, with no tunnelling or recrossing. The continuum is that of pure water at 25 °C at every temperature, which is a rough stand-in for a hot or concentrated bath, and its own entropy is counted in the energy. Bringing molecules together costs a gas's entropy here, so a barrier from the separate reactants probably grows too fast with temperature, by roughly 15 kJ/mol in 100 K, and these rates give no reliable activation energy."}, "known_errors": "These calculations missed their check against measurements, in every method. On 31 measured rates of molecules in water, ωB97M-V's barriers are 13 kJ/mol (17%) off on average, which is over a hundredfold in rate. It orders 49 of 53 clearly different pairs of molecules' rates rightly, but its differences are about as far off as the measured ones are large. Against 19 etch rates of Si, Ge and their compounds, each taken as one site's barrier, it's 27 kJ/mol (30%) off, and orders only 16 of 21 clear pairs rightly, so it doesn't predict selectivities. Its 22 activation energies are 30 kJ/mol (51%) too low on average. No molecule tested an oxidation, fluoride's attack on Si, or any bond of Si or Ge but Si–O, and nothing tested HfO₂, ZrO₂, a low-k film or any III–V compound but AlN. For Si–N bonds, ωB97M-V's barriers are 38 kJ/mol (40%) too low on average against six etch rates of silicon nitride, and they wrongly make it faster than silica in dilute HF. In our own tests, three new searches in place of the one, with an earlier and less thorough way of following them up, moved 102 barriers by 4 kJ/mol (6%) on average, 13 of them by over 10, and by at most 26. Converging and vibrating the structures again in a triple-zeta basis on every atom moved 21 smaller cases' barriers by 1.2 kJ/mol (1.4%) on average, and by at most 4. The forces leave out the grid's response. Adding it, on a finer grid, moved 34 structures' free energies by 0.3 kJ/mol on average (0.4% of a typical barrier), and by at most 3.", "separate_reactants": {"about": "The zero of every level is the cluster alone at 1 mol/L, and the etchant together with its waters at 1 mol/L, each in the continuum.", "cluster": {"centre": "Si6", "centre's_charge": 2.09, "centre's_neighbours": [{"atoms": "Si6–N5", "group": "NH(Si), which leaves", "length_ang": 1.672, "bond_order": 0.84, "charge": -1.24, "hydrogen_bonds_accepted": 0}, {"atoms": "Si6–F7", "group": "F", "length_ang": 1.592, "bond_order": 0.65, "charge": -0.57, "hydrogen_bonds_accepted": 0, "angle_from_the_leaving_atom": 115}, {"atoms": "Si6–F8", "group": "F", "length_ang": 1.592, "bond_order": 0.65, "charge": -0.57, "hydrogen_bonds_accepted": 0, "angle_from_the_leaving_atom": 114}, {"atoms": "Si6–F9", "group": "F", "length_ang": 1.59, "bond_order": 0.66, "charge": -0.57, "hydrogen_bonds_accepted": 0, "angle_from_the_leaving_atom": 110}], "highest_filled_eV": -10.99, "lowest_empty_eV": 0.519}, "etchant_with_its_waters": {"molecules": "F⁻ + 3 H₂O", "highest_filled_eV": -11.043, "imaginary_modes_counted_as_real_per_cm": ["44i"]}}, "mechanism": "associative: the centre takes a new group, and the bond breaks afterwards", "lowest_path_found": [{"point": "the reactants' complex", "molecules": "Si₂H₄NO₃F₃ + F⁻ + 3 H₂O", "free_energy_at_25_C_kJ_per_mol": {"ωB97M-V": 11.2, "PBE0-D3(BJ)": 4.8, "r²SCAN-D4": 0.8, "LC-ωPBE-D3(BJ)": 14.0, "ωB97M-V in C-PCM": 5.7}, "energy_without_thermal_terms_by_ωB97M-V_kJ_per_mol": -62.6, "centre": "Si6", "centre's_charge": 2.08, "centre's_neighbours": [{"atoms": "Si6–N5", "group": "NH(Si), which leaves", "length_ang": 1.66, "bond_order": 0.87, "charge": -1.25, "hydrogen_bonds_accepted": 0}, {"atoms": "Si6–F7", "group": "F", "length_ang": 1.594, "bond_order": 0.65, "charge": -0.57, "hydrogen_bonds_accepted": 0, "angle_from_the_leaving_atom": 112}, {"atoms": "Si6–F8", "group": "F", "length_ang": 1.598, "bond_order": 0.64, "charge": -0.57, "hydrogen_bonds_accepted": 0, "angle_from_the_leaving_atom": 116}, {"atoms": "Si6–F9", "group": "F", "length_ang": 1.595, "bond_order": 0.65, "charge": -0.57, "hydrogen_bonds_accepted": 0, "angle_from_the_leaving_atom": 112}]}, {"point": "saddle 1", "what": "Between the two ends of its descents, Si6–F10 forms.", "unstable_mode_per_cm": "85i", "that_mode_mostly_changes": ["Si6–F10"], "free_energy_at_25_C_kJ_per_mol": {"ωB97M-V": 16.3, "PBE0-D3(BJ)": 15.8, "r²SCAN-D4": 7.6, "LC-ωPBE-D3(BJ)": 22.2, "ωB97M-V in C-PCM": 14.2}, "energy_without_thermal_terms_by_ωB97M-V_kJ_per_mol": -56.6, "centre": "Si6", "centre's_charge": 2.05, "centre's_neighbours": [{"atoms": "Si6–N5", "group": "NH(Si), which leaves", "length_ang": 1.676, "bond_order": 0.84, "charge": -1.24, "hydrogen_bonds_accepted": 0}, {"atoms": "Si6–F7", "group": "F", "length_ang": 1.592, "bond_order": 0.65, "charge": -0.57, "hydrogen_bonds_accepted": 0, "angle_from_the_leaving_atom": 116}, {"atoms": "Si6–F8", "group": "F", "length_ang": 1.614, "bond_order": 0.62, "charge": -0.59, "hydrogen_bonds_accepted": 0, "angle_from_the_leaving_atom": 106}, {"atoms": "Si6–F9", "group": "F", "length_ang": 1.596, "bond_order": 0.65, "charge": -0.57, "hydrogen_bonds_accepted": 0, "angle_from_the_leaving_atom": 119}, {"atoms": "Si6–F10", "group": "F", "length_ang": 2.612, "bond_order": 0.1, "charge": -0.64, "hydrogen_bonds_accepted": 3, "angle_from_the_leaving_atom": 84}]}, {"point": "intermediate 1", "what": "an adduct", "molecules": "Si₂H₄NO₃F₄⁻ + 3 H₂O", "free_energy_at_25_C_kJ_per_mol": {"ωB97M-V": -38.5, "PBE0-D3(BJ)": -33.1, "r²SCAN-D4": -40.3, "LC-ωPBE-D3(BJ)": -30.8, "ωB97M-V in C-PCM": -42.4}, "energy_without_thermal_terms_by_ωB97M-V_kJ_per_mol": -120.9, "centre": "Si6", "centre's_charge": 2.0, "centre's_neighbours": [{"atoms": "Si6–N5", "group": "NH(Si), which leaves", "length_ang": 1.716, "bond_order": 0.77, "charge": -1.23, "hydrogen_bonds_accepted": 0}, {"atoms": "Si6–F7", "group": "F", "length_ang": 1.643, "bond_order": 0.59, "charge": -0.61, "hydrogen_bonds_accepted": 0, "angle_from_the_leaving_atom": 124}, {"atoms": "Si6–F8", "group": "F", "length_ang": 1.638, "bond_order": 0.59, "charge": -0.6, "hydrogen_bonds_accepted": 0, "angle_from_the_leaving_atom": 123}, {"atoms": "Si6–F9", "group": "F", "length_ang": 1.702, "bond_order": 0.5, "charge": -0.64, "hydrogen_bonds_accepted": 0, "angle_from_the_leaving_atom": 92}, {"atoms": "Si6–F10", "group": "F", "length_ang": 1.733, "bond_order": 0.47, "charge": -0.63, "hydrogen_bonds_accepted": 1, "angle_from_the_leaving_atom": 91}]}, {"point": "saddle 2", "what": "Between the two ends of its descents, Si6–O13 forms.", "unstable_mode_per_cm": "89i", "that_mode_mostly_changes": ["Si6–O13"], "free_energy_at_25_C_kJ_per_mol": {"ωB97M-V": -2.8, "PBE0-D3(BJ)": 6.4, "r²SCAN-D4": -4.0, "LC-ωPBE-D3(BJ)": 7.4, "ωB97M-V in C-PCM": -9.0}, "energy_without_thermal_terms_by_ωB97M-V_kJ_per_mol": -87.0, "centre": "Si6", "centre's_charge": 1.98, "centre's_neighbours": [{"atoms": "Si6–N5", "group": "NH(Si), which leaves", "length_ang": 1.776, "bond_order": 0.67, "charge": -1.2, "hydrogen_bonds_accepted": 1}, {"atoms": "Si6–F7", "group": "F", "length_ang": 1.686, "bond_order": 0.53, "charge": -0.64, "hydrogen_bonds_accepted": 0, "angle_from_the_leaving_atom": 90}, {"atoms": "Si6–F8", "group": "F", "length_ang": 1.669, "bond_order": 0.56, "charge": -0.62, "hydrogen_bonds_accepted": 0, "angle_from_the_leaving_atom": 157}, {"atoms": "Si6–F9", "group": "F", "length_ang": 1.702, "bond_order": 0.5, "charge": -0.63, "hydrogen_bonds_accepted": 0, "angle_from_the_leaving_atom": 89}, {"atoms": "Si6–F10", "group": "F", "length_ang": 1.65, "bond_order": 0.56, "charge": -0.62, "hydrogen_bonds_accepted": 0, "angle_from_the_leaving_atom": 105}, {"atoms": "Si6–O13", "group": "OH₂", "length_ang": 2.58, "bond_order": 0.12, "charge": -0.77, "hydrogen_bonds_accepted": 0, "angle_from_the_leaving_atom": 82}]}, {"point": "intermediate 2", "what": "an adduct", "molecules": "Si₂H₆NO₄F₄⁻ + 2 H₂O", "free_energy_at_25_C_kJ_per_mol": {"ωB97M-V": -7.3, "PBE0-D3(BJ)": 3.6, "r²SCAN-D4": -8.3, "LC-ωPBE-D3(BJ)": 1.5, "ωB97M-V in C-PCM": -12.6}, "energy_without_thermal_terms_by_ωB97M-V_kJ_per_mol": -93.2, "centre": "Si6", "centre's_charge": 1.95, "centre's_neighbours": [{"atoms": "Si6–N5", "group": "NH(Si), which leaves", "length_ang": 1.785, "bond_order": 0.64, "charge": -1.23, "hydrogen_bonds_accepted": 0}, {"atoms": "Si6–F7", "group": "F", "length_ang": 1.704, "bond_order": 0.49, "charge": -0.65, "hydrogen_bonds_accepted": 0, "angle_from_the_leaving_atom": 90}, {"atoms": "Si6–F8", "group": "F", "length_ang": 1.708, "bond_order": 0.51, "charge": -0.65, "hydrogen_bonds_accepted": 0, "angle_from_the_leaving_atom": 172}, {"atoms": "Si6–F9", "group": "F", "length_ang": 1.698, "bond_order": 0.51, "charge": -0.66, "hydrogen_bonds_accepted": 0, "angle_from_the_leaving_atom": 91}, {"atoms": "Si6–F10", "group": "F", "length_ang": 1.718, "bond_order": 0.49, "charge": -0.61, "hydrogen_bonds_accepted": 1, "angle_from_the_leaving_atom": 98}, {"atoms": "Si6–O13", "group": "OH₂", "length_ang": 1.977, "bond_order": 0.34, "charge": -0.7, "hydrogen_bonds_accepted": 0, "angle_from_the_leaving_atom": 90}], "imaginary_modes_counted_as_real_per_cm": ["7i"]}, {"point": "saddle 3", "what": "Between the two ends of its descents, H18 moves from O13 to O11 and H23 moves from O11 to N5.", "unstable_mode_per_cm": "1058i", "that_mode_mostly_changes": ["N5–H23", "O11–H23"], "free_energy_at_25_C_kJ_per_mol": {"ωB97M-V": 13.0, "PBE0-D3(BJ)": 11.1, "r²SCAN-D4": -5.4, "LC-ωPBE-D3(BJ)": 15.0, "ωB97M-V in C-PCM": 7.0}, "energy_without_thermal_terms_by_ωB97M-V_kJ_per_mol": -72.8, "centre": "Si6", "centre's_charge": 1.96, "centre's_neighbours": [{"atoms": "Si6–N5", "group": "NH(Si), which leaves", "length_ang": 1.888, "bond_order": 0.52, "charge": -1.09, "hydrogen_bonds_accepted": 1}, {"atoms": "Si6–F7", "group": "F", "length_ang": 1.69, "bond_order": 0.52, "charge": -0.65, "hydrogen_bonds_accepted": 0, "angle_from_the_leaving_atom": 89}, {"atoms": "Si6–F8", "group": "F", "length_ang": 1.702, "bond_order": 0.49, "charge": -0.63, "hydrogen_bonds_accepted": 1, "angle_from_the_leaving_atom": 90}, {"atoms": "Si6–F9", "group": "F", "length_ang": 1.682, "bond_order": 0.54, "charge": -0.64, "hydrogen_bonds_accepted": 0, "angle_from_the_leaving_atom": 175}, {"atoms": "Si6–F10", "group": "F", "length_ang": 1.695, "bond_order": 0.51, "charge": -0.63, "hydrogen_bonds_accepted": 1, "angle_from_the_leaving_atom": 92}, {"atoms": "Si6–O13", "group": "OH₂", "length_ang": 1.923, "bond_order": 0.39, "charge": -0.71, "hydrogen_bonds_accepted": 0, "angle_from_the_leaving_atom": 89}], "other_changing_bonds": [{"atoms": "N5–H23", "length_ang": 1.284, "bond_order": 0.44}, {"atoms": "O11–H18", "length_ang": 1.535, "bond_order": 0.19}, {"atoms": "O11–H23", "length_ang": 1.233, "bond_order": 0.41}, {"atoms": "O13–H18", "length_ang": 1.032, "bond_order": 0.64}]}, {"point": "intermediate 3", "what": "an adduct", "molecules": "Si₂H₆NO₄F₄⁻ + 2 H₂O", "free_energy_at_25_C_kJ_per_mol": {"ωB97M-V": -59.5, "PBE0-D3(BJ)": -51.5, "r²SCAN-D4": -64.6, "LC-ωPBE-D3(BJ)": -55.2, "ωB97M-V in C-PCM": -65.6}, "energy_without_thermal_terms_by_ωB97M-V_kJ_per_mol": -155.9, "centre": "Si6", "centre's_charge": 1.96, "centre's_neighbours": [{"atoms": "Si6–N5", "group": "NH₂(Si), which leaves", "length_ang": 1.986, "bond_order": 0.41, "charge": -0.97, "hydrogen_bonds_accepted": 0}, {"atoms": "Si6–F7", "group": "F", "length_ang": 1.701, "bond_order": 0.5, "charge": -0.66, "hydrogen_bonds_accepted": 0, "angle_from_the_leaving_atom": 88}, {"atoms": "Si6–F8", "group": "F", "length_ang": 1.685, "bond_order": 0.53, "charge": -0.64, "hydrogen_bonds_accepted": 0, "angle_from_the_leaving_atom": 179}, {"atoms": "Si6–F9", "group": "F", "length_ang": 1.718, "bond_order": 0.48, "charge": -0.64, "hydrogen_bonds_accepted": 0, "angle_from_the_leaving_atom": 87}, {"atoms": "Si6–F10", "group": "F", "length_ang": 1.7, "bond_order": 0.52, "charge": -0.65, "hydrogen_bonds_accepted": 0, "angle_from_the_leaving_atom": 88}, {"atoms": "Si6–O13", "group": "OH", "length_ang": 1.771, "bond_order": 0.54, "charge": -0.87, "hydrogen_bonds_accepted": 2, "angle_from_the_leaving_atom": 86}]}, {"point": "saddle 4", "what": "Between the two ends of its descents, Si6–N5 breaks.", "unstable_mode_per_cm": "68i", "that_mode_mostly_changes": ["N5–Si6"], "free_energy_at_25_C_kJ_per_mol": {"ωB97M-V": -42.0, "PBE0-D3(BJ)": -35.4, "r²SCAN-D4": -47.5, "LC-ωPBE-D3(BJ)": -32.2, "ωB97M-V in C-PCM": -52.3}, "energy_without_thermal_terms_by_ωB97M-V_kJ_per_mol": -128.3, "centre": "Si6", "centre's_charge": 2.03, "centre's_neighbours": [{"atoms": "Si6–N5", "group": "NH₂(Si), which leaves", "length_ang": 3.015, "bond_order": 0.06, "charge": -1.05, "hydrogen_bonds_accepted": 0}, {"atoms": "Si6–F7", "group": "F", "length_ang": 1.685, "bond_order": 0.53, "charge": -0.64, "hydrogen_bonds_accepted": 0, "angle_from_the_leaving_atom": 86}, {"atoms": "Si6–F8", "group": "F", "length_ang": 1.635, "bond_order": 0.58, "charge": -0.61, "hydrogen_bonds_accepted": 0, "angle_from_the_leaving_atom": 175}, {"atoms": "Si6–F9", "group": "F", "length_ang": 1.692, "bond_order": 0.51, "charge": -0.62, "hydrogen_bonds_accepted": 1, "angle_from_the_leaving_atom": 82}, {"atoms": "Si6–F10", "group": "F", "length_ang": 1.653, "bond_order": 0.58, "charge": -0.61, "hydrogen_bonds_accepted": 0, "angle_from_the_leaving_atom": 73}, {"atoms": "Si6–O13", "group": "OH", "length_ang": 1.694, "bond_order": 0.66, "charge": -0.89, "hydrogen_bonds_accepted": 1, "angle_from_the_leaving_atom": 77}]}, {"point": "the products' complex", "molecules": "SiHOF₄⁻ + SiH₅NO₃ + 2 H₂O", "free_energy_at_25_C_kJ_per_mol": {"ωB97M-V": -58.2, "PBE0-D3(BJ)": -53.9, "r²SCAN-D4": -64.8, "LC-ωPBE-D3(BJ)": -48.0, "ωB97M-V in C-PCM": -68.1}, "energy_without_thermal_terms_by_ωB97M-V_kJ_per_mol": -143.9, "centre": "Si6", "centre's_charge": 2.05, "centre's_neighbours": [{"atoms": "Si6–N5", "group": "NH₂(Si), which leaves", "length_ang": 6.062, "bond_order": 0, "charge": -1.07, "hydrogen_bonds_accepted": 0}, {"atoms": "Si6–F7", "group": "F", "length_ang": 1.631, "bond_order": 0.6, "charge": -0.6, "hydrogen_bonds_accepted": 0}, {"atoms": "Si6–F8", "group": "F", "length_ang": 1.686, "bond_order": 0.53, "charge": -0.64, "hydrogen_bonds_accepted": 0}, {"atoms": "Si6–F9", "group": "F", "length_ang": 1.641, "bond_order": 0.58, "charge": -0.59, "hydrogen_bonds_accepted": 1}, {"atoms": "Si6–F10", "group": "F", "length_ang": 1.704, "bond_order": 0.49, "charge": -0.61, "hydrogen_bonds_accepted": 1}, {"atoms": "Si6–O13", "group": "OH", "length_ang": 1.663, "bond_order": 0.7, "charge": -0.88, "hydrogen_bonds_accepted": 1}]}], "barrier": {"at_25_C_kJ_per_mol": {"ωB97M-V": 51.5, "PBE0-D3(BJ)": 44.2, "r²SCAN-D4": 36.3, "LC-ωPBE-D3(BJ)": 45.8, "ωB97M-V in C-PCM": 49.4}, "range_over_the_methods_kJ_per_mol": 15.2, "that_range_as_percent_of_ωB97M-V's_barrier": 30, "by_ωB97M-V_it_runs": "from intermediate 1 to saddle 3", "its_parts_by_ωB97M-V_kJ_per_mol": {"energy_in_a_vacuum": 24.2, "the_continuum": 23.9, "zero_point_energy": -5.4, "thermal_enthalpy": -7.5, "minus_T_times_entropy": 16.2}, "the_same_rise_by_the_structures'_B3LYP-D4_kJ_per_mol": 54.0}, "rates": [{"celsius": 25, "barrier_by_ωB97M-V_kJ_per_mol": 51.5, "log10_of_the_rate_per_second_with_1_mol_per_L_of_etchant": {"ωB97M-V": 3.8, "PBE0-D3(BJ)": 5.0, "r²SCAN-D4": 6.4, "LC-ωPBE-D3(BJ)": 4.8, "ωB97M-V in C-PCM": 4.1}}, {"celsius": 80, "barrier_by_ωB97M-V_kJ_per_mol": 53.9, "log10_of_the_rate_per_second_with_1_mol_per_L_of_etchant": {"ωB97M-V": 4.9, "PBE0-D3(BJ)": 6.0, "r²SCAN-D4": 7.3, "LC-ωPBE-D3(BJ)": 5.7, "ωB97M-V in C-PCM": 5.2}}], "another_path": {"mechanism": "associative: the centre takes a new group, and the bond breaks afterwards", "points": ["the reactants' complex", {"point": "saddle 5", "what": "Between the two ends of its descents, Si6–O12 forms.", "unstable_mode_per_cm": "59i", "that_mode_mostly_changes": ["Si6–O12"], "free_energy_at_25_C_kJ_per_mol": {"ωB97M-V": 28.9, "PBE0-D3(BJ)": 28.9, "r²SCAN-D4": 19.7, "LC-ωPBE-D3(BJ)": 35.8, "ωB97M-V in C-PCM": 22.5}, "energy_without_thermal_terms_by_ωB97M-V_kJ_per_mol": -53.1, "centre": "Si6", "centre's_charge": 2.07, "centre's_neighbours": [{"atoms": "Si6–N5", "group": "NH(Si), which leaves", "length_ang": 1.67, "bond_order": 0.84, "charge": -1.24, "hydrogen_bonds_accepted": 0}, {"atoms": "Si6–F7", "group": "F", "length_ang": 1.595, "bond_order": 0.65, "charge": -0.57, "hydrogen_bonds_accepted": 0, "angle_from_the_leaving_atom": 118}, {"atoms": "Si6–F8", "group": "F", "length_ang": 1.589, "bond_order": 0.65, "charge": -0.57, "hydrogen_bonds_accepted": 0, "angle_from_the_leaving_atom": 115}, {"atoms": "Si6–F9", "group": "F", "length_ang": 1.607, "bond_order": 0.63, "charge": -0.58, "hydrogen_bonds_accepted": 0, "angle_from_the_leaving_atom": 108}, {"atoms": "Si6–O12", "group": "OH₂", "length_ang": 2.909, "bond_order": 0.07, "charge": -0.83, "hydrogen_bonds_accepted": 0, "angle_from_the_leaving_atom": 85}]}, {"point": "intermediate 4", "what": "an adduct", "molecules": "Si₂H₆NO₄F₃ + F⁻ + 2 H₂O", "free_energy_at_25_C_kJ_per_mol": {"ωB97M-V": 3.9, "PBE0-D3(BJ)": 3.5, "r²SCAN-D4": -5.1, "LC-ωPBE-D3(BJ)": 7.4, "ωB97M-V in C-PCM": -3.0}, "energy_without_thermal_terms_by_ωB97M-V_kJ_per_mol": -83.9, "centre": "Si6", "centre's_charge": 1.99, "centre's_neighbours": [{"atoms": "Si6–N5", "group": "NH(Si), which leaves", "length_ang": 1.711, "bond_order": 0.78, "charge": -1.23, "hydrogen_bonds_accepted": 0}, {"atoms": "Si6–F7", "group": "F", "length_ang": 1.639, "bond_order": 0.59, "charge": -0.6, "hydrogen_bonds_accepted": 0, "angle_from_the_leaving_atom": 122}, {"atoms": "Si6–F8", "group": "F", "length_ang": 1.638, "bond_order": 0.59, "charge": -0.61, "hydrogen_bonds_accepted": 0, "angle_from_the_leaving_atom": 121}, {"atoms": "Si6–F9", "group": "F", "length_ang": 1.687, "bond_order": 0.53, "charge": -0.64, "hydrogen_bonds_accepted": 0, "angle_from_the_leaving_atom": 94}, {"atoms": "Si6–O12", "group": "OH₂", "length_ang": 1.84, "bond_order": 0.44, "charge": -0.74, "hydrogen_bonds_accepted": 0, "angle_from_the_leaving_atom": 94}]}, {"point": "saddle 6", "what": "Between the two ends of its descents, H20 moves from O12 to F10.", "unstable_mode_per_cm": "74i", "that_mode_mostly_changes": ["O12–H20", "F10–H20"], "free_energy_at_25_C_kJ_per_mol": {"ωB97M-V": 5.5, "PBE0-D3(BJ)": 4.7, "r²SCAN-D4": -2.2, "LC-ωPBE-D3(BJ)": 7.7, "ωB97M-V in C-PCM": -2.2}, "energy_without_thermal_terms_by_ωB97M-V_kJ_per_mol": -67.8, "centre": "Si6", "centre's_charge": 1.97, "centre's_neighbours": [{"atoms": "Si6–N5", "group": "NH(Si), which leaves", "length_ang": 1.717, "bond_order": 0.78, "charge": -1.22, "hydrogen_bonds_accepted": 0}, {"atoms": "Si6–F7", "group": "F", "length_ang": 1.659, "bond_order": 0.56, "charge": -0.59, "hydrogen_bonds_accepted": 1, "angle_from_the_leaving_atom": 123}, {"atoms": "Si6–F8", "group": "F", "length_ang": 1.641, "bond_order": 0.59, "charge": -0.6, "hydrogen_bonds_accepted": 0, "angle_from_the_leaving_atom": 124}, {"atoms": "Si6–F9", "group": "F", "length_ang": 1.694, "bond_order": 0.53, "charge": -0.65, "hydrogen_bonds_accepted": 0, "angle_from_the_leaving_atom": 92}, {"atoms": "Si6–O12", "group": "OH₂", "length_ang": 1.801, "bond_order": 0.49, "charge": -0.8, "hydrogen_bonds_accepted": 0, "angle_from_the_leaving_atom": 90}], "other_changing_bonds": [{"atoms": "F10–H20", "length_ang": 1.152, "bond_order": 0.39}, {"atoms": "O12–H20", "length_ang": 1.196, "bond_order": 0.43}]}, {"point": "intermediate 5", "what": "an adduct", "molecules": "Si₂H₅NO₄F₃⁻ + HF + 2 H₂O", "free_energy_at_25_C_kJ_per_mol": {"ωB97M-V": -10.9, "PBE0-D3(BJ)": -12.4, "r²SCAN-D4": -18.3, "LC-ωPBE-D3(BJ)": -9.0, "ωB97M-V in C-PCM": -19.4}, "energy_without_thermal_terms_by_ωB97M-V_kJ_per_mol": -93.4, "centre": "Si6", "centre's_charge": 1.96, "centre's_neighbours": [{"atoms": "Si6–N5", "group": "NH(Si), which leaves", "length_ang": 1.728, "bond_order": 0.74, "charge": -1.23, "hydrogen_bonds_accepted": 0}, {"atoms": "Si6–F7", "group": "F", "length_ang": 1.646, "bond_order": 0.59, "charge": -0.61, "hydrogen_bonds_accepted": 0, "angle_from_the_leaving_atom": 121}, {"atoms": "Si6–F8", "group": "F", "length_ang": 1.698, "bond_order": 0.5, "charge": -0.66, "hydrogen_bonds_accepted": 0, "angle_from_the_leaving_atom": 92}, {"atoms": "Si6–F9", "group": "F", "length_ang": 1.746, "bond_order": 0.45, "charge": -0.65, "hydrogen_bonds_accepted": 0, "angle_from_the_leaving_atom": 89}, {"atoms": "Si6–O12", "group": "OH", "length_ang": 1.685, "bond_order": 0.67, "charge": -0.89, "hydrogen_bonds_accepted": 1, "angle_from_the_leaving_atom": 124}]}, {"point": "saddle 7", "what": "Between the two ends of its descents, H14 moves from F10 to O12 and H17 moves from O12 to N5.", "unstable_mode_per_cm": "852i", "that_mode_mostly_changes": ["N5–H17", "O12–H17"], "free_energy_at_25_C_kJ_per_mol": {"ωB97M-V": 14.0, "PBE0-D3(BJ)": 6.0, "r²SCAN-D4": -5.2, "LC-ωPBE-D3(BJ)": 11.5, "ωB97M-V in C-PCM": 12.4}, "energy_without_thermal_terms_by_ωB97M-V_kJ_per_mol": -67.4, "centre": "Si6", "centre's_charge": 1.98, "centre's_neighbours": [{"atoms": "Si6–N5", "group": "NH(Si), which leaves", "length_ang": 1.794, "bond_order": 0.62, "charge": -1.13, "hydrogen_bonds_accepted": 1}, {"atoms": "Si6–F7", "group": "F", "length_ang": 1.641, "bond_order": 0.59, "charge": -0.6, "hydrogen_bonds_accepted": 0, "angle_from_the_leaving_atom": 117}, {"atoms": "Si6–F8", "group": "F", "length_ang": 1.722, "bond_order": 0.48, "charge": -0.64, "hydrogen_bonds_accepted": 0, "angle_from_the_leaving_atom": 89}, {"atoms": "Si6–F9", "group": "F", "length_ang": 1.693, "bond_order": 0.51, "charge": -0.65, "hydrogen_bonds_accepted": 0, "angle_from_the_leaving_atom": 90}, {"atoms": "Si6–O13", "group": "OH", "length_ang": 1.663, "bond_order": 0.73, "charge": -0.92, "hydrogen_bonds_accepted": 0, "angle_from_the_leaving_atom": 124}], "other_changing_bonds": [{"atoms": "N5–H17", "length_ang": 1.364, "bond_order": 0.36}, {"atoms": "F10–H14", "length_ang": 1.386, "bond_order": 0.23}, {"atoms": "O12–H14", "length_ang": 1.051, "bond_order": 0.61}, {"atoms": "O12–H17", "length_ang": 1.173, "bond_order": 0.47}]}, {"point": "intermediate 6", "what": "an adduct", "molecules": "Si₂H₆NO₄F₃ + F⁻ + 2 H₂O", "free_energy_at_25_C_kJ_per_mol": {"ωB97M-V": -22.0, "PBE0-D3(BJ)": -23.8, "r²SCAN-D4": -35.1, "LC-ωPBE-D3(BJ)": -20.0, "ωB97M-V in C-PCM": -26.8}, "energy_without_thermal_terms_by_ωB97M-V_kJ_per_mol": -113.8, "centre": "Si6", "centre's_charge": 2.0, "centre's_neighbours": [{"atoms": "Si6–N5", "group": "NH₂(Si), which leaves", "length_ang": 1.993, "bond_order": 0.42, "charge": -0.98, "hydrogen_bonds_accepted": 0}, {"atoms": "Si6–F7", "group": "F", "length_ang": 1.64, "bond_order": 0.58, "charge": -0.59, "hydrogen_bonds_accepted": 0, "angle_from_the_leaving_atom": 86}, {"atoms": "Si6–F8", "group": "F", "length_ang": 1.634, "bond_order": 0.59, "charge": -0.6, "hydrogen_bonds_accepted": 0, "angle_from_the_leaving_atom": 87}, {"atoms": "Si6–F9", "group": "F", "length_ang": 1.67, "bond_order": 0.55, "charge": -0.63, "hydrogen_bonds_accepted": 0, "angle_from_the_leaving_atom": 175}, {"atoms": "Si6–O13", "group": "OH", "length_ang": 1.633, "bond_order": 0.78, "charge": -0.94, "hydrogen_bonds_accepted": 0, "angle_from_the_leaving_atom": 92}]}, {"point": "saddle 8", "what": "Between the two ends of its descents, Si6–F10 forms.", "unstable_mode_per_cm": "116i", "that_mode_mostly_changes": ["Si6–F10"], "free_energy_at_25_C_kJ_per_mol": {"ωB97M-V": 5.4, "PBE0-D3(BJ)": 7.5, "r²SCAN-D4": -6.6, "LC-ωPBE-D3(BJ)": 9.4, "ωB97M-V in C-PCM": 0.9}, "energy_without_thermal_terms_by_ωB97M-V_kJ_per_mol": -82.9, "centre": "Si6", "centre's_charge": 1.99, "centre's_neighbours": [{"atoms": "Si6–N5", "group": "NH₂(Si), which leaves", "length_ang": 1.968, "bond_order": 0.43, "charge": -0.97, "hydrogen_bonds_accepted": 0}, {"atoms": "Si6–F7", "group": "F", "length_ang": 1.645, "bond_order": 0.57, "charge": -0.61, "hydrogen_bonds_accepted": 0, "angle_from_the_leaving_atom": 86}, {"atoms": "Si6–F8", "group": "F", "length_ang": 1.668, "bond_order": 0.56, "charge": -0.62, "hydrogen_bonds_accepted": 0, "angle_from_the_leaving_atom": 174}, {"atoms": "Si6–F9", "group": "F", "length_ang": 1.642, "bond_order": 0.57, "charge": -0.62, "hydrogen_bonds_accepted": 0, "angle_from_the_leaving_atom": 90}, {"atoms": "Si6–F10", "group": "F", "length_ang": 2.624, "bond_order": 0.1, "charge": -0.67, "hydrogen_bonds_accepted": 2, "angle_from_the_leaving_atom": 94}, {"atoms": "Si6–O13", "group": "OH", "length_ang": 1.664, "bond_order": 0.71, "charge": -0.92, "hydrogen_bonds_accepted": 0, "angle_from_the_leaving_atom": 86}]}, "intermediate 3", "saddle 4", "the products' complex"], "barrier_at_25_C_kJ_per_mol": {"ωB97M-V": 67.3, "PBE0-D3(BJ)": 62.0, "r²SCAN-D4": 60.1, "LC-ωPBE-D3(BJ)": 66.7, "ωB97M-V in C-PCM": 64.9}}, "net_reaction": {"about": "That bond's reaction with the neutral reagent, between separate molecules in the continuum with no explicit water, each at 1 mol/L but for water, which is pure. Against eight measured equilibria, ωB97M-V's net reactions are 28 kJ/mol (109%) too favourable for the four in which HF replaces a borate's OH, and 6 (47%) off on average for the rest. Against the NBS tables (Wagman et al., J. Phys. Chem. Ref. Data 11, Suppl. 2, 1982), ωB97M-V in SMD hydrates a lone HF 14 kJ/mol (43%) too weakly, and a water 4 kJ/mol (16%) too strongly, which by itself makes the side with HF too high.", "smiles": "F + O[Si](O)(O)N[Si](F)(F)F >> F[Si](F)(F)F + N[Si](O)(O)O", "free_energy_at_25_C_kJ_per_mol": {"ωB97M-V": -43.1, "PBE0-D3(BJ)": -40.6, "r²SCAN-D4": -48.9, "LC-ωPBE-D3(BJ)": -37.7, "CCSD(T)": -46.7, "ωB97M-V in C-PCM": -44.3}, "energy_without_thermal_terms_by_ωB97M-V_kJ_per_mol": -34.6}, "other_saddles_or_held_points": {"about": "These are the structures' own B3LYP-D4 energies, with no thermal terms, above the reactants' complex. None is on the paths above.", "list": [{"between": ["intermediate 3", "an adduct"], "is_a_saddle": true, "energy_kJ_per_mol": -47.6, "changing_bonds_ang": ["O–H 1.25", "O–H 1.17"]}, {"between": ["intermediate 3", "an adduct"], "is_a_saddle": true, "energy_kJ_per_mol": 2.6, "changing_bonds_ang": ["Si–O 2.92"]}, {"between": ["an adduct", "an adduct"], "is_a_saddle": true, "energy_kJ_per_mol": 3.3, "changing_bonds_ang": ["Si–O 3.03"]}, {"between": ["intermediate 2", "an adduct"], "is_a_saddle": true, "energy_kJ_per_mol": 25.6, "changing_bonds_ang": ["N–H 1.25", "O–H 1.28"]}, {"between": ["intermediate 1", "an adduct"], "is_a_saddle": true, "energy_kJ_per_mol": 29.0, "changing_bonds_ang": ["N–H 1.36", "O–H 1.02", "O–H 1.18"]}]}, "starts_in_the_search": 9499, "series": ["SiF₃ bound to N, in which what changes is the group that leaves", "MF₃–NHM(OH)₃, in which what changes is the element M", "SiF₃–NHSi(OH)₃ with each etchant"], "structures_ang": {"the separate cluster": ["O -2.214 -0.856 0.028", "Si -0.691 -0.526 0.511", "O -0.773 -0.375 2.138", "O 0.440 -1.610 0.039", "N -0.177 0.887 -0.328", "Si 1.222 1.124 -1.213", "F 1.352 0.213 -2.513", "F 2.561 0.841 -0.400", "F 1.304 2.630 -1.719", "H -2.801 -1.369 0.605", "H 0.039 -0.198 2.639", "H 0.555 -2.449 0.509", "H -0.816 1.686 -0.296"], "the reactants' complex": ["O 1.858 2.200 1.635", "Si 1.078 1.295 0.504", "O 2.184 0.529 -0.403", "O 0.174 2.415 -0.260", "N 0.028 0.096 1.195", "Si -1.551 0.202 1.697", "F -1.913 1.648 2.262", "F -2.664 -0.082 0.587", "F -1.885 -0.850 2.848", "F 1.539 -1.637 -1.514", "O -0.915 -1.191 -2.208", "O -1.387 1.479 -2.209", "O 0.975 -2.644 0.824", "H 2.500 1.754 2.206", "H 1.936 -0.331 -0.880", "H -0.424 2.098 -0.994", "H 0.407 -0.870 1.189", "H -1.454 -1.602 -1.516", "H 0.031 -1.378 -1.943", "H -1.243 0.494 -2.210", "H -2.325 1.597 -1.995", "H 1.802 -2.872 1.274", "H 1.246 -2.350 -0.089"], "saddle 1": ["O 1.489 0.516 -1.374", "Si 1.925 0.683 0.185", "O 3.057 1.869 0.320", "O 2.706 -0.589 0.834", "N 0.494 1.033 1.102", "Si -1.051 1.592 0.768", "F -1.214 2.465 -0.554", "F -1.400 2.655 1.930", "F -2.293 0.604 0.930", "F -0.929 -0.099 -1.220", "O 1.347 -2.873 1.096", "O -3.106 0.464 -2.573", "O -1.063 -2.398 -0.036", "H 0.528 0.231 -1.475", "H 2.819 2.752 0.002", "H 2.212 -1.451 0.925", "H 0.679 1.046 2.111", "H 1.749 -3.596 0.591", "H 0.455 -2.727 0.678", "H -3.338 1.374 -2.340", "H -2.279 0.276 -2.058", "H -1.753 -2.324 0.640", "H -1.035 -1.505 -0.480"], "intermediate 1": ["O -2.416 0.268 2.420", "Si -1.240 -0.286 1.409", "O 0.138 -0.377 2.300", "O -1.793 -1.762 0.956", "N -0.989 0.639 -0.012", "Si -0.289 2.195 -0.202", "F 1.301 2.532 0.036", "F -1.152 3.498 -0.692", "F -0.599 2.587 1.425", "F 0.082 1.855 -1.860", "O 2.358 -0.687 0.747", "O 1.378 -0.595 -1.858", "O -0.358 -2.668 -1.180", "H -2.277 1.155 2.783", "H 0.974 -0.476 1.774", "H -1.317 -2.164 0.185", "H -1.118 0.115 -0.875", "H 2.976 0.051 0.861", "H 2.068 -0.631 -0.194", "H 0.958 0.279 -2.003", "H 1.997 -0.719 -2.594", "H -0.913 -2.872 -1.947", "H 0.233 -1.937 -1.479"], "saddle 2": ["O 0.023 -1.328 2.040", "Si -0.579 -0.099 1.152", "O -0.630 1.223 2.149", "O -2.102 -0.528 0.689", "N 0.413 0.282 -0.188", "Si 0.149 1.518 -1.436", "F 1.810 1.602 -1.712", "F 0.015 3.059 -2.064", "F -1.470 1.660 -0.930", "F -0.204 0.667 -2.805", "O 0.378 -3.663 0.723", "O 0.333 -2.268 -1.625", "O 0.622 3.094 0.551", "H 0.431 -3.272 -0.186", "H 1.256 -4.038 0.890", "H -2.483 0.067 0.022", "H 0.346 -1.360 -1.237", "H 0.156 -2.211 1.602", "H 1.405 0.123 -0.004", "H 1.128 -2.312 -2.179", "H -1.258 1.247 2.886", "H 0.118 3.906 0.391", "H 0.144 2.632 1.271"], "intermediate 2": ["O 0.162 -1.941 1.229", "Si -0.397 -0.376 1.399", "O 0.081 0.081 2.915", "O -2.028 -0.545 1.298", "N 0.290 0.759 0.361", "Si 0.246 0.900 -1.418", "F -0.414 -0.667 -1.537", "F 0.407 0.922 -3.118", "F 1.010 2.415 -1.357", "F -1.305 1.626 -1.559", "O 2.682 -1.816 0.176", "O -3.158 1.747 0.375", "O 2.053 0.104 -1.521", "H 2.914 -2.642 -0.276", "H 1.807 -1.986 0.602", "H -2.528 0.263 1.018", "H -2.521 1.783 -0.375", "H -0.342 -2.511 0.629", "H 0.750 1.537 0.830", "H -4.030 1.645 -0.036", "H -0.232 -0.451 3.662", "H 2.283 -0.640 -0.884", "H 2.268 -0.208 -2.414"], "saddle 3": ["O 1.218 -0.969 2.320", "Si -0.186 -0.465 1.667", "O -0.981 0.323 2.867", "O -0.981 -1.799 1.129", "N 0.070 0.613 0.315", "Si -1.368 1.417 -0.607", "F -0.390 2.766 -0.892", "F -2.278 -0.010 -0.429", "F -2.586 2.084 -1.557", "F -2.014 2.069 0.818", "O 1.421 -0.510 -1.477", "O 2.552 -2.221 0.316", "O -0.704 0.645 -2.238", "H 1.784 -1.495 1.693", "H -1.545 1.052 2.551", "H -1.686 -1.585 0.492", "H 0.670 1.385 0.624", "H 0.193 0.145 -2.126", "H 2.241 -3.127 0.168", "H -0.599 1.281 -2.963", "H 2.167 -1.688 -0.430", "H 2.172 0.060 -1.703", "H 0.831 0.028 -0.538"], "intermediate 3": ["O 0.038 1.722 0.914", "Si 1.335 0.750 0.782", "O 2.418 1.354 -0.266", "O 2.170 0.501 2.160", "N 0.719 -0.828 0.193", "Si -0.886 -1.606 1.069", "F -1.217 -2.408 -0.394", "F -2.259 -2.232 1.819", "F -0.399 -0.790 2.501", "F 0.076 -2.923 1.547", "O -1.409 0.571 -2.099", "O 1.061 1.685 -2.570", "O -1.745 -0.162 0.509", "H -1.595 0.274 -1.171", "H 2.025 1.557 -1.160", "H 1.661 0.091 2.878", "H 1.456 -1.537 0.270", "H 0.887 2.612 -2.793", "H 0.516 -0.775 -0.811", "H -0.812 1.203 0.859", "H 0.167 1.289 -2.407", "H -2.662 -0.130 0.814", "H -1.544 -0.217 -2.646"], "saddle 4": ["O -1.007 -2.211 0.857", "Si -0.944 -0.787 0.064", "O -0.300 0.342 1.084", "O -2.521 -0.508 -0.315", "N -0.026 -0.671 -1.374", "Si -0.409 2.217 -2.154", "F 1.112 2.110 -2.872", "F -0.725 3.742 -2.648", "F -1.887 1.997 -1.360", "F -1.002 1.292 -3.389", "O 1.284 -3.013 2.050", "O 1.783 -0.406 2.724", "O 0.314 2.324 -0.626", "H 1.547 -2.125 2.402", "H 1.119 -3.560 2.832", "H -2.648 0.337 -0.783", "H -0.333 -1.164 -2.210", "H -0.179 -2.557 1.284", "H 0.991 -0.670 -1.317", "H 1.573 -0.167 3.640", "H 1.026 -0.066 2.189", "H -0.047 1.167 0.591", "H 1.280 2.377 -0.670"], "the products' complex": ["O -1.945 -0.393 0.977", "Si -1.794 0.902 -0.019", "O -0.246 1.482 0.169", "O -1.983 0.585 -1.611", "N -3.055 1.968 0.380", "Si 1.855 -1.310 1.760", "F 2.346 -1.415 3.312", "F 2.540 -2.815 1.429", "F 2.902 -0.607 0.710", "F 1.199 0.227 2.095", "O 0.028 -0.793 -2.801", "O 1.822 0.849 -1.568", "O 0.346 -1.813 1.272", "H 0.069 -0.691 -3.764", "H 0.252 1.161 0.950", "H -1.266 0.087 -2.084", "H -3.288 2.734 -0.248", "H 2.385 0.355 -0.946", "H -3.201 2.239 1.350", "H 0.296 -2.731 0.965", "H 1.088 1.179 -0.999", "H -1.135 -0.943 1.119", "H 0.784 -0.258 -2.448"], "saddle 5": ["O -0.451 2.008 0.127", "Si -1.340 0.658 0.235", "O -1.208 -0.263 -1.117", "O -2.923 1.020 0.494", "N -0.935 -0.264 1.641", "Si 0.376 -0.362 2.672", "F 1.312 -1.649 2.558", "F 1.289 0.936 2.739", "F -0.185 -0.523 4.169", "F 1.630 1.883 -1.280", "O 0.511 -2.434 -0.934", "O 1.981 -0.273 0.248", "O 0.234 0.748 -3.111", "H 0.397 2.008 -0.428", "H -0.722 0.103 -1.913", "H -3.444 1.336 -0.259", "H 0.871 1.208 -2.488", "H 0.278 -3.019 -0.198", "H -0.218 -1.774 -0.971", "H 1.914 0.496 -0.368", "H -1.709 -0.859 1.953", "H 1.593 -1.032 -0.231", "H 0.749 0.047 -3.539"], "intermediate 4": ["O -0.901 2.132 -0.123", "Si -1.625 0.739 0.353", "O -1.627 -0.324 -0.897", "O -3.178 1.081 0.774", "N -0.966 0.080 1.796", "Si 0.592 -0.448 2.268", "F 1.024 -2.028 2.214", "F 1.752 0.637 2.668", "F 0.166 -0.617 3.892", "F 1.531 1.603 -0.874", "O 1.076 -2.225 -1.276", "O 1.268 -0.359 0.560", "O 0.438 0.040 -2.684", "H 0.040 2.059 -0.441", "H -0.968 -0.193 -1.619", "H -3.774 1.407 0.084", "H 0.932 0.718 -2.152", "H 1.933 -2.624 -1.489", "H 0.908 -1.566 -1.989", "H 1.443 0.502 0.007", "H -1.613 0.135 2.584", "H 1.190 -1.138 -0.073", "H 0.358 0.388 -3.584"], "saddle 6": ["O -1.024 -0.216 -2.707", "Si -0.519 -1.638 -2.038", "O -0.207 -2.683 -3.263", "O -1.740 -2.380 -1.236", "N 0.884 -1.391 -1.077", "Si 1.318 -0.172 0.052", "F 1.225 -0.375 1.696", "F 1.819 1.334 -0.367", "F 2.926 -0.698 0.112", "F -2.040 -0.932 0.973", "O 0.656 1.855 3.355", "O -0.374 0.446 0.059", "O -0.745 2.837 1.204", "H -1.013 0.533 -2.087", "H 0.443 -2.424 -3.932", "H -1.975 -1.971 -0.368", "H 1.621 -2.077 -1.243", "H 0.114 1.627 4.126", "H 0.860 1.001 2.930", "H -1.223 -0.230 0.564", "H -0.500 1.373 0.406", "H -0.258 2.612 2.035", "H -0.249 3.569 0.808"], "intermediate 5": ["O 2.434 1.474 -0.109", "Si 1.079 1.152 -0.964", "O -0.161 1.955 -0.193", "O 1.378 1.849 -2.424", "N 0.767 -0.524 -1.030", "Si -0.688 -1.320 -1.512", "F -0.867 -1.875 -3.051", "F -0.102 -2.839 -1.029", "F -1.329 0.214 -2.043", "F 2.145 0.795 2.528", "O -0.229 0.956 2.403", "O -2.017 -1.529 -0.497", "O -1.335 -1.477 2.173", "H 2.440 1.238 0.844", "H -1.032 1.799 -0.595", "H 0.842 1.553 -3.174", "H -0.635 0.045 2.330", "H 1.090 0.843 2.517", "H -0.358 1.374 1.519", "H -1.587 -1.567 1.222", "H 1.512 -1.128 -0.688", "H -2.663 -0.810 -0.557", "H -0.683 -2.178 2.328"], "saddle 7": ["O -2.172 0.836 -1.456", "Si -0.699 0.244 -1.064", "O -0.511 -1.070 -2.010", "O 0.443 1.378 -1.323", "N -0.614 -0.303 0.619", "Si -1.505 0.483 1.963", "F -0.598 1.198 3.128", "F -1.478 1.963 1.083", "F -1.478 -0.969 2.833", "F 2.814 0.392 -0.843", "O 2.099 -1.709 -2.274", "O 1.833 -0.251 1.284", "O -3.164 0.519 2.069", "H 2.344 0.006 0.402", "H 0.424 -1.372 -2.172", "H 1.392 1.106 -1.189", "H 0.697 -0.277 0.995", "H -2.496 1.567 -0.908", "H -0.770 -1.315 0.660", "H 2.427 -1.629 -3.183", "H -3.571 1.288 1.644", "H 2.102 -1.153 1.528", "H 2.484 -0.934 -1.787"], "intermediate 6": ["O 0.201 -2.437 0.564", "Si -0.734 -1.143 0.846", "O -0.127 -0.064 1.886", "O -2.147 -1.739 1.393", "N -1.026 -0.323 -0.730", "Si -1.835 1.499 -0.768", "F -2.688 1.024 0.549", "F -2.501 1.072 -2.197", "F -2.634 2.965 -0.770", "F 1.662 0.642 -1.101", "O 2.292 0.909 1.402", "O 2.332 -1.871 -0.935", "O -0.362 2.203 -0.716", "H 1.039 -2.303 0.033", "H 0.790 0.319 1.761", "H -2.844 -1.106 1.624", "H -1.608 -0.937 -1.313", "H 2.164 0.887 0.414", "H 3.169 -1.935 -0.451", "H 0.450 1.639 -0.846", "H 2.168 -0.894 -1.050", "H 2.365 1.847 1.635", "H -0.125 -0.253 -1.230"], "saddle 8": ["O 1.795 -1.322 -0.145", "Si 0.810 -0.987 -1.383", "O 1.204 -1.943 -2.651", "O 0.787 0.525 -1.925", "N -0.866 -1.437 -0.872", "Si -2.090 -0.194 0.041", "F -2.540 0.275 -1.469", "F -3.046 0.985 0.732", "F -3.129 -1.431 0.336", "F -0.653 1.923 -0.538", "O 2.340 0.373 1.803", "O 0.696 2.500 1.560", "O -0.966 -0.188 1.269", "H 1.745 1.170 1.745", "H 1.538 -2.837 -2.483", "H 0.203 1.186 -1.383", "H -0.788 -2.247 -0.245", "H 1.959 -0.671 0.601", "H -1.376 -1.789 -1.691", "H 0.159 2.305 0.733", "H 1.171 3.323 1.374", "H -1.094 0.510 1.927", "H 2.142 -0.027 2.664"]}, "run_times": ["search by a learned potential (OrbMol-v2) plus a model of solvation, 3 runs (10 to 23 atoms): 114 to 1,713 s each on 16 vCPUs (AMD EPYC, Intel Xeon).", "convergence of saddles, with the descents to their ends, by B3LYP-D4 in C-PCM water, in PySCF, 13 runs (23 atoms): 228 to 712 s each on 8 vCPUs (AMD EPYC, Intel Xeon).", "relaxation of the lowest candidates by B3LYP-D4 in C-PCM water, in PySCF, 8 runs (23 atoms): 175 to 583 s each on 8 vCPUs (AMD EPYC, Intel Xeon).", "vibrations by B3LYP-D4 in C-PCM water, in PySCF, 17 runs (13 to 23 atoms): 171 to 1,326 s each on 16 vCPUs (AMD EPYC, Intel Xeon).", "def2-TZVPD single points in PySCF, in four functionals in SMD water, and in ωB97M-V also in C-PCM and a vacuum, 24 runs (2 to 23 atoms): 11 to 1,171 s each on 4 vCPUs (AMD EPYC, Intel Xeon).", "relaxation of the lowest candidates by B3LYP-D4 in C-PCM water, in PySCF, 5 runs (2 to 13 atoms): 12 to 199 s each on 4 vCPUs (AMD EPYC, Intel Xeon).", "vibrations by B3LYP-D4 in C-PCM water, in PySCF, 4 runs (2 to 10 atoms): 7 to 106 s each on 4 vCPUs (AMD EPYC, Intel Xeon).", "search by a learned potential (OrbMol-v2) plus a model of solvation, 3 runs (2 to 10 atoms): 11 to 237 s each on 4 vCPUs (AMD EPYC, Intel Xeon)."]}